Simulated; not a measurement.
{"formula": "SrGeWO6", "space_group": "P312", "property": "phonon spectrum", "method": {"name": "harmonic phonons by finite displacements in r²SCAN", "program": "The DFT code for the forces and phonopy 4.13 for the dynamical matrices, with our own scripts for the force constants, their interpolation and the sums", "known_error": "In our tests of r²SCAN on insulators without moments, the highest optical frequency at Γ, without any longitudinal shift, was typically 1.3% from the measured one (91 crystals) and the entropy at 298 K 1.2% (62), with nine in ten within about 6 and 4%, but one soft polar mode was 30% too low. Those tests had phonopy's usual interpolation, and not this one, which hasn't been tested against measurement. It's least sure for the softest sound waves, which it can make too stiff or too soft, and so for the displacements, above all in layers, chains or molecules."}, "notes": ["The force constants are from frozen waves at 4 distinct wavevectors, on a superlattice that is at least 10 Å across.", "The LO–TO splitting is from Born charges and ε∞ found by perturbation theory with r²SCAN.", "The sums over the modes are given whether or not the crystal survives to each temperature, and leave out anharmonicity and thermal expansion.", "An instability between the calculated wavevectors could be missed, as could a weak one to a uniform strain.", "The Debye temperature is that of a Debye spectrum with the same mean frequency, and can lie far from the usual one, which rests on the sound waves.", "The values leave out spin–orbit coupling.", "The remaining notes are on the crystal's structure and ground state.", "In a wide-gap oxide of Ti, V, Nb, Ta, Mo or W, the gap in r²SCAN is typically 0 to 15% below the measured edge of absorption, by our tests."], "structure": {"cell": {"a": 5.102, "c": 5.355}, "sites": [["Sr", "1a", 0, 0, 0], ["Ge", "1d", "1/3", "2/3", 0.5], ["W", "1f", "2/3", "1/3", 0.5], ["O", "6l", 0.0035, 0.3885, 0.6994]], "relaxed_in": "r²SCAN", "starting_structure": "a calculated one from the Open Quantum Materials Database"}, "values": {"has_imaginary_modes": false, "highest_frequency_cm-1": 809, "optical_frequencies_at_gamma_cm-1": [64, 120, 120, 140, 210, 210, 256, 256, 264, 304, 317, 317, 442, 442, 488, 488, 519, 589, 589, 640, 658, 676, 676, 809], "frequencies_at_zone_boundary_cm-1": {"L": [23, 59, 109, 114, 126, 145, 176, 191, 204, 252, 269, 276, 295, 330, 376, 452, 457, 495, 519, 578, 579, 611, 647, 664, 698, 706, 805], "M": [49, 65, 99, 102, 126, 150, 182, 191, 218, 238, 270, 290, 299, 322, 366, 450, 462, 485, 505, 564, 600, 634, 644, 653, 678, 742, 808], "A": [60, 60, 80, 103, 103, 110, 187, 191, 191, 262, 262, 271, 288, 318, 318, 447, 447, 497, 497, 550, 594, 594, 658, 665, 665, 736, 808]}, "dispersion_cm-1": {"(ζ, 0, 0)": {"ζ = 0": [0, 0, 0, 64, 120, 130, 140, 210, 210, 256, 264, 285, 304, 317, 362, 442, 455, 488, 519, 588, 589, 640, 644, 658, 676, 747, 809], "ζ = 1/4*": [38, 57, 77, 110, 121, 123, 139, 202, 217, 253, 280, 290, 298, 316, 363, 446, 459, 480, 514, 577, 592, 639, 643, 656, 677, 744, 809], "ζ = 1/2": [49, 65, 99, 102, 126, 150, 182, 191, 218, 238, 270, 290, 299, 322, 366, 450, 462, 485, 505, 564, 600, 634, 644, 653, 678, 742, 808]}, "(ζ, ζ, 0)": {"ζ = 0": [0, 0, 0, 64, 120, 130, 140, 210, 210, 256, 264, 285, 304, 317, 362, 442, 455, 488, 519, 588, 589, 640, 644, 658, 676, 747, 809], "ζ = 1/3*": [70, 85, 107, 120, 122, 139, 186, 203, 219, 220, 282, 286, 308, 311, 367, 460, 465, 485, 497, 559, 605, 626, 640, 649, 693, 736, 805], "ζ = 1/2": [49, 65, 99, 102, 126, 150, 182, 191, 218, 238, 270, 290, 299, 322, 366, 450, 462, 485, 505, 564, 600, 634, 644, 653, 678, 742, 808]}, "(0, 0, ζ)": {"ζ = 0": [0, 0, 0, 90, 120, 120, 184, 210, 210, 256, 256, 268, 304, 317, 317, 442, 442, 488, 488, 549, 589, 589, 658, 676, 676, 736, 809], "ζ = 1/4*": [39, 40, 61, 96, 113, 114, 187, 199, 201, 259, 261, 268, 298, 317, 319, 443, 446, 492, 493, 549, 589, 592, 658, 671, 671, 736, 808], "ζ = 1/2": [60, 60, 80, 103, 103, 110, 187, 191, 191, 262, 262, 271, 288, 318, 318, 447, 447, 497, 497, 550, 594, 594, 658, 665, 665, 736, 808]}}, "density_of_states": {"bin_width_cm-1": 50, "percent_of_modes": [3, 9, 12, 6, 6, 11, 6, 3, 1, 10, 4, 8, 6, 8, 4, 0, 4]}, "mean_frequency_cm-1": 376, "mean_frequency_by_element_cm-1": {"Sr": 123, "Ge": 267, "W": 180, "O": 469}, "debye_temperature_of_the_mean_frequency_K": 721, "widest_gap_cm-1": 64, "branch_groups": [{"branches": 15, "range_cm-1": [0, 378], "kinetic_energy_percent": {"O": 45, "Sr": 20, "W": 18, "Ge": 17}}, {"branches": 11, "range_cm-1": [442, 747], "kinetic_energy_percent": {"O": 93}}, {"branches": 1, "range_cm-1": [802, 809], "kinetic_energy_percent": {"O": 99}}], "zero_point_energy_meV_per_atom": 69.9, "vibrational_free_energy_meV_per_atom": {"50 K": 70, "100 K": 68, "200 K": 57, "298 K": 40, "600 K": -48, "1000 K": -219}, "vibrational_entropy_J_per_K_mol_atoms": {"50 K": 2.0, "100 K": 5.8, "200 K": 13.5, "298 K": 20.1, "600 K": 34.8, "1000 K": 46.9}, "isochoric_heat_capacity_J_per_K_mol_atoms": {"50 K": 3.6, "100 K": 8.0, "200 K": 14.5, "298 K": 18.5, "600 K": 22.9, "1000 K": 24.1}, "isochoric_specific_heat_at_298_K_J_per_g_K": 0.378, "mean_on_site_force_constant_N_per_m": {"Sr": 93, "Ge": 410, "W": 636, "O": 244}, "rms_displacement_along_one_axis_at_298_K_Å": {"Sr": 0.099, "Ge": 0.076, "W": 0.081, "O": 0.091}, "rms_displacement_along_one_axis_at_0_K_Å": {"Sr": 0.043, "Ge": 0.037, "W": 0.031, "O": 0.056}, "rms_displacement_by_axis_at_298_K_Å": {"Sr": {"c": 0.078, "perpendicular to c": 0.108}, "Ge": {"c": 0.091, "perpendicular to c": 0.067}, "W": {"c": 0.108, "perpendicular to c": 0.063}, "O": {"c": 0.096, "perpendicular to c": 0.088}}}, "ground_state": {"method": "r²SCAN", "program": "dft", "energy_above_hull_meV_per_atom": 90, "magnetic_order": "none"}, "notes_on_the_results": {"notes": ["For the interpolation, each force constant, apart from the dipoles' part, which is summed by Ewald's method, is shared among its pair's periodic images, with weights that fall as the seventh power of their distance, and the shares are then adjusted to meet Born and Huang's conditions of rotational invariance and zero stress. That leaves the modes at the superlattice's own wavevectors as they were calculated.", "The optical frequencies at Γ are without the shift of the longitudinal modes, which takes none above the highest.", "The zone's boundary is listed only where a wave doubles the cell. The softest mode there has 42% of its kinetic energy on W, 42% on Sr and 12% on O. Sr moves furthest.", "The dispersion's lines are in the reciprocal axes of the conventional cell, and run from Γ up to the wave that doubles the primitive cell. A point with * is interpolated, which is least sure for the lowest branches, and can make a real mode imaginary, or an imaginary one real. At ζ = 0 the longitudinal modes have their shift for that direction."]}, "run_times": {"this_property": ["r²SCAN single point, 13 runs (9 atoms, 192 k-points): 17 to 40 s each on 4 vCPUs (Intel Xeon), summing to 6.3 min.", "r²SCAN single point, 34 runs (18 atoms, 96 k-points): 8 to 32 s each on 16 vCPUs (Intel Xeon), summing to 9.1 min.", "r²SCAN DFPT permittivity and Born charges with their ground state (9 atoms, 81 k-points, further k-points of its own for the field's response): 24 s on 4 vCPUs (Intel Xeon).", "phonopy, phonon spectrum and thermal properties from given force constants (9 atoms): 3 s on 4 vCPUs (Intel Xeon).", "phonopy, phonon spectrum and thermal properties from given force constants (9 atoms): 21 s on 1 vCPU (Intel Xeon).", "phonopy, phonon density of states from given force constants (9 atoms): 10 s on 1 vCPU (Intel Xeon).", "phonopy, phonon dispersion from given force constants (9 atoms): 1 s on 1 vCPU (Intel Xeon).", "Together these used 2.9 vCPU-hours."]}}